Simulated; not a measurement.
{"formula": "Tl2ZrSeS2", "space_group": "P2_1/m", "property": "refractive index and optical absorption", "method": {"name": "r²SCAN+rVV10 by independent particles, moved to HSE06's gap, without excitons, local fields, phonons or spin–orbit coupling", "program": "dft", "known_error": "In our tests on 54 crystals with direct gaps over 1.2 eV, it missed the refractive index measured below the gap by 3% on average, while Abbe numbers were about a quarter too high, and absorption near the edge was often only half the measured."}, "notes": ["If p, d or f levels of Tl form a band edge, spin–orbit coupling mixes them, which can brighten a weak or forbidden transition, though not one that parity forbids, and can shrink the spread between polarisations.", "The onsets share the error of HSE06's gap. In our tests on 150 semiconductors to which it gave 1 to 4 eV, HSE06 missed the measured gap by 0.3 eV on average, and was up to about 1 eV too narrow in ionic ones.", "Coordinates of k are in the reciprocal axes of the conventional cell.", "The remaining notes are on the crystal's structure and ground state.", "Without spin–orbit coupling, a narrow gap in r²SCAN+rVV10 of a compound of Sb, Te, Hg or Tl can be too wide as well as too narrow."], "caution": "Some of these results are doubtful; see the notes after them.", "structure": {"cell": {"a": 7.915, "b": 3.795, "c": 10.519, "beta": 97.72}, "sites": [["Tl", "2e", 0.0673, 0.25, 0.1526], ["Tl", "2e", 0.74, 0.25, 0.5029], ["Zr", "2e", 0.4185, 0.25, 0.8396], ["Se", "2e", 0.1259, 0.25, 0.6882], ["S", "2e", 0.4509, 0.25, 0.2786], ["S", "2e", 0.6876, 0.25, 0.0179]], "relaxed_in": "r²SCAN+rVV10", "starting_structure": "a calculated one, made by putting other elements into a structure from the Materials Project or the Crystallography Open Database and relaxing it with the learned potential PET-OMat"}, "values": {"refractive_index_at_long_wavelengths": 3.04, "electronic_permittivity": 9.24, "refractive_index_at_589_nm": 3.5, "refractive_index_at_589_nm_by_polarisation": {"at 17° from c": 3.32, "at 24° from a": 3.58, "along b": 3.61}, "birefringence_at_long_wavelengths": 0.096, "birefringence_at_589_nm": 0.288, "abbe_number": null, "onset_of_direct_absorption_at_1_per_μm_eV": 1.68, "onset_above_band_gap_eV": 0.49, "onset_of_direct_absorption_at_10_per_μm_eV": 2.56, "direct_absorption_at_589_nm_per_μm": 4.3, "efficiency_of_an_ideal_solar_cell_0.5_μm_thick_by_direct_absorption_percent": 20.5}, "ground_state": {"method": "r²SCAN+rVV10", "program": "dft", "energy_above_hull_meV_per_atom": 0, "magnetic_order": "none"}, "notes_on_the_results": {"notes": ["Every transition is moved up by 0.37 eV, which makes the least direct gap 1.19 eV, as in HSE06. That is also its band gap.", "The transition across r²SCAN+rVV10's least direct gap, at the zone-boundary point k = (0.5, 0, −0.5), is forbidden or nearly so: its Kane energy 2|p|²/m is under 0.01 eV. The first transition at that point whose mean Kane energy is 1 eV or more lies 1.31 eV higher.", "Direct absorption that is under 1 per μm, but can still matter in a thick piece, begins at the least direct gap of 1.19 eV.", "Some polarisation reaches 1 per μm at 1.57 eV, and at 2.00 eV all of them do, a spread of 0.43 eV. The first polarisation lies at 31° from c and the last at 30° from a, 82° apart.", "Up to 8 eV, the mean ε₂, smoothed by 0.1 eV, has peaks of 12 at 3.5 eV, 12 at 4.1 eV and 12 at 5.0 eV.", "Light of 589 nm lies above the direct gap, so the index there is the real part of a complex one, which we haven't tested and which can change fast with the wavelength. The mean index rises by 0.5428 from 656 to 486 nm, for an Abbe number of 4.6, which doesn't count, since the crystal absorbs at or near those wavelengths.", "Sunlight (AM1.5G) offers 40.5 mA/cm² above the band gap of 1.19 eV, of which a film 500 nm thick on a mirror, with no reflection at its front, absorbs 25.2. With only the radiative loss of a perfect absorber with that gap, a film's efficiency would be 20.5%."]}, "run_times": {"this_property": ["HSE06 single point with band energies (12 atoms, 70 k-points, bands at 8 k-points): 51 s on 16 vCPUs (Intel Xeon).", "r²SCAN+rVV10 single point with independent-particle optics (12 atoms, 120 k-points, 60-point k-mesh for the optics, 133 bands, k·p interpolation between the k-points): 29 s on 16 vCPUs (Intel Xeon).", "r²SCAN+rVV10 single point with independent-particle optics (12 atoms, 120 k-points, 1 k-point for the optics, 29 empty bands): 18 s on 16 vCPUs (Intel Xeon).", "Together these used 26 vCPU-minutes."]}}